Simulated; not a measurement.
{"formula": "KPt3O6", "space_group": "Cmmm", "property": "relaxed structure and formation energy", "method": {"name": "r²SCAN", "program": "our DFT code", "known_error": "On oxides and halides in our tests, it missed measured formation enthalpies by 0.07 eV per atom and volumes by 1% on average. Its competing phases and elements may have used any of our builds. Put on one zero, their energies agreed within 0.13 meV per atom in nine of ten, but about one magnetic run in fifty ended in another state."}, "notes": ["A learned potential took the relaxation's first steps, and DFT finished it. No distortion of lower symmetry was looked for, except any that an order of spins or orbitals brings, so the crystal may be unstable against one.", "The values with spin–orbit coupling rest on a further run, with no atom moved and the spins started along c. All the others leave it out. In our tests on six compounds, our DFT code and VASP differed by 0.01 eV per atom on average in the coupling's effect on the formation energy.", "The hull is built from a list of measured and predicted phases of these elements, in the same method. Most of those were relaxed by a learned potential and then loosely by DFT, which in a few left the potential's cell as it was.", "In our tests the cohesive energies of 22 transition metals missed by 0.4 eV per atom on average, and a compound carries its elements' errors in proportion.", "The states at the Fermi level are averaged over about 0.1 eV.", "A label such as Pt1 counts that element's sites, in the structure's order.", "The formation energy is relative to bcc K, fcc Pt and O₂ molecules.", "Our list of phases has no other structure of this formula, so none was compared.", "Without a U, r²SCAN can turn an insulating oxide or halide with moments into a metal.", "r²SCAN can give a metal moments that are too large, or that the real one lacks, and can choose the wrong order."], "caution": "Some of these results are doubtful; see the notes after them.", "values": {"formation_energy_eV_per_atom": -0.799, "energy_above_hull_meV_per_atom": 43, "cohesive_energy_eV_per_atom": 4.29, "band_gap_eV": 0.0, "states_at_fermi_level_per_eV_per_atom": 0.15, "unenhanced_sommerfeld_coefficient_mJ_per_K2_per_mol_of_atoms": 0.35, "density_g_per_cm3": 9.84, "volume_Å3_per_atom": 12.16, "magnetic_order": "ferrimagnetic", "kind_of_order_is_decided_in_this_method": false, "net_moment_μB_per_formula_unit": 0.63, "formation_energy_with_spin_orbit_eV_per_atom": -0.818, "band_gap_with_spin_orbit_eV": 0.0, "states_at_fermi_level_with_spin_orbit_per_eV_per_atom": 0.24, "dimensions_of_bonding": 3, "is_polar": false, "nearest_neighbours_Å": {"Pt–O": 1.96, "K–O": 2.51}, "neighbours": {"K": "8 O (4 at 2.51 and 4 at 2.62 Å)", "Pt1": "4 O at 2.02 Å [PtO₄ square]", "Pt2": "6 O (2 at 1.96 and 4 at 2.04 Å) [PtO₆ octahedron, angles 80 to 100°]", "O1": "2 Pt at 1.96 Å (138° apart) and 2 K at 2.51 Å", "O2": "3 Pt (1 at 2.02 and 2 at 2.04 Å) and 1 K at 2.62 Å"}, "shortest_distances_of_other_pairs_Å": {"K–K": 3.12, "Pt–Pt": 3.12, "K–Pt": 3.59}, "lowest_mixture_of_other_formulas": [{"formula": "K2Pt3O7", "space_group": "Pnma", "share_of_atoms": 0.6, "formation_energy_eV_per_atom": -1.0, "structure_is_by_analogy": true}, {"formula": "PtO2", "space_group": "Pnnm", "share_of_atoms": 0.225, "formation_energy_eV_per_atom": -0.625, "structure_is_from": "the Materials Project"}, {"formula": "Pt3O4", "space_group": "Pm-3n", "share_of_atoms": 0.175, "formation_energy_eV_per_atom": -0.575, "structure_is_from": "the Materials Project"}], "energy_above_that_mixture_meV_per_atom": 43}, "structure": {"cell": {"a": 7.305, "b": 10.685, "c": 3.116}, "sites": [["K", "2a", 0, 0, 0], ["Pt", "2b", 0.5, 0, 0], ["Pt", "4f", 0.25, 0.25, 0.5], ["O", "4j", 0, 0.1847, 0.5], ["O", "8p", 0.1979, 0.368, 0]], "relaxed_in": "r²SCAN", "before_relaxation": {"source": "a calculated one, made by putting other elements into a structure from the Materials Project or the Crystallography Open Database and relaxing it with the learned potential PET-OMat", "space_group": "Cmmm", "cell": {"a": 7.34, "b": 10.784, "c": 3.185}, "sites": [["K", "2a", 0, 0, 0], ["Pt", "2b", 0.5, 0, 0], ["Pt", "4f", 0.25, 0.25, 0.5], ["O", "4j", 0, 0.1832, 0.5], ["O", "8p", 0.197, 0.3676, 0]]}}, "notes_on_the_results": {"notes": ["Through its 4 O, Pt1 shares corners with 8 Pt (Pt–O–Pt 124°). Through its 6 O, Pt2 shares edges with 2 Pt, and corners with 6 Pt (Pt–O–Pt 124 to 138°). That count leaves out K.", "The relaxed crystal is itself among the listed phases, one from Alexandria.", "The magnetic order is undecided, since the lowest states are too close to rank with confidence.", "Its electrons could fill whole bands, but these overlap the next by at least 0.71 eV."]}, "run_times": {"relaxation_and_ground_state": ["The learned potential PET-MAD, first guess at the structure, which DFT may not use (10 atoms): 14 s on 4 vCPUs (Intel Xeon).", "Our DFT code, r²SCAN single point, 14 runs: from 4 s (10 atoms, 144 k-points, light settings) to 52 s (20 atoms, 384 k-points, spin-polarised) on 4 vCPUs, summing to 4.5 min.", "Our DFT code, r²SCAN relaxation (10 atoms, 300 k-points, spin-polarised, 5 steps): 30 s on 4 vCPUs (Intel Xeon 6975P-C).", "Our DFT code, r²SCAN relaxation (20 atoms, 384 k-points, spin-polarised, 5 steps): 5 s on one H100 GPU.", "Our DFT code, r²SCAN single point with band energies (10 atoms, 768 k-points, bands at 295 k-points, spin-polarised): 4 s on one H100 GPU.", "Our DFT code, r²SCAN single point with density of states (10 atoms, 150 k-points, 1,200-point k-mesh for the density of states, spin-polarised): 22 s on 4 vCPUs (AMD EPYC 9R45).", "Our DFT code, r²SCAN+SOC single point with density of states (10 atoms, 150 k-points, 1,200-point k-mesh for the density of states): 96 s on 16 vCPUs (Intel Xeon).", "Together these used 48 vCPU-minutes and 9 s of an H100."]}}